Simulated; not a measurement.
{"formula": "K2NaTiF6", "space_group": "Immm", "property": "relaxed structure and formation energy", "method": {"name": "r²SCAN+U (U = 1.4 eV on Ti)", "program": "dft", "known_error": "On oxides and halides with a U in our tests, it missed measured formation enthalpies by 0.03 eV per atom and volumes by 1% on average. Its competing phases and elements may have used any of our builds. Put on one zero, their energies agreed within 0.13 meV per atom in nine of ten, but about one magnetic run in fifty ended in another state."}, "notes": ["A learned potential took the relaxation's first steps, and DFT finished it. No distortion of lower symmetry was looked for, except any that an order of spins or orbitals brings, so the crystal may be unstable against one.", "The hull is built from a list of measured and predicted phases of these elements, in the same method. Most of those were relaxed by a learned potential and then loosely by DFT, which in a few left the potential's cell as it was.", "The energies of the metals with a U, and of O₂, F₂ and Cl₂, each have a shift that is fitted to measured formation enthalpies.", "In our tests on fluorides of Cr and Co, the method favoured the metal's higher valence by about 0.2 eV per metal atom, which bears on the energy above the hull.", "A label such as F1 counts that element's sites, in the structure's order.", "The formation energy is relative to bcc K, bcc Na, Ti's fitted energy and F₂'s fitted energy.", "In our tests on five chlorides and bromides, the gap in r²SCAN with a U was up to 1.5 eV too narrow. We have tested no fluoride, whose gap may be several eV too narrow.", "r²SCAN+U can choose the wrong magnetic order, or give one to a crystal that really has none.", "A U can give moments to a compound with one d electron that really has none, as it does the metal SrVO₃, and VO₂, whose ions really pair.", "With a U, an order of the d orbitals can distort a crystal far more than it really does."], "caution": "Some of these results are doubtful; see the notes after them.", "values": {"formation_energy_eV_per_atom": -3.37, "energy_above_hull_meV_per_atom": 0, "band_gap_eV": 1.96, "gap_is_direct": false, "least_direct_gap_eV": 1.97, "density_g_per_cm3": 2.99, "volume_Å3_per_atom": 14.62, "magnetic_order": "ferromagnetic", "kind_of_order_is_decided_in_this_method": false, "net_moment_μB_per_formula_unit": 1.0, "dimensions_of_bonding": 3, "is_polar": false, "nearest_neighbours_Å": {"Ti–F": 1.96, "Na–F": 2.21, "K–F": 2.92}, "neighbours": {"K": "12 F (2 at 2.92, 4 at 2.95 and 6 at 2.98 Å) [KF₁₂ cuboctahedron]", "Na": "6 F at 2.21 Å [NaF₆ octahedron]", "Ti": "6 F (4 at 1.96 and 2 at 2.00 Å) [TiF₆ octahedron]", "F1": "1 Ti at 2.00 Å, 1 Na at 2.21 Å and 4 K (2 at 2.92 and 2 at 2.98 Å)", "F2": "1 Ti at 1.96 Å, 1 Na at 2.21 Å and 4 K (2 at 2.95 and 2 at 2.98 Å)"}, "shortest_distances_of_other_pairs_Å": {"K–Ti": 3.6, "K–Na": 3.6}, "lowest_mixture_of_other_formulas": [{"formula": "K3TiF6", "space_group": "P2_1/c", "share_of_atoms": 0.667, "formation_energy_eV_per_atom": -3.361, "structure_is_by_analogy": true}, {"formula": "Na3TiF6", "space_group": "P2_1/c", "share_of_atoms": 0.333, "formation_energy_eV_per_atom": -3.308, "structure_is_from": "the Materials Project"}], "energy_above_that_mixture_meV_per_atom": -26}, "structure": {"cell": {"a": 5.831, "b": 5.955, "c": 8.418}, "sites": [["K", "4i", 0, 0, 0.25], ["Na", "2b", 0, 0.5, 0.5], ["Ti", "2d", 0.5, 0, 0.5], ["F", "4j", 0.5, 0, 0.2629], ["F", "8n", 0.2322, 0.2623, 0]], "relaxed_in": "r²SCAN+U (U = 1.4 eV on Ti)", "before_relaxation": {"source": "a calculated one from the Materials Project", "space_group": "Fm-3m", "cell": {"a": 8.511}, "sites": [["K", "8c", 0.25, 0.25, 0.25], ["Na", "4a", 0, 0, 0], ["Ti", "4b", 0.5, 0.5, 0.5], ["F", "24e", 0.2664, 0, 0]]}}, "notes_on_the_results": {"notes": ["The lowest orders that were compared lie within 1 meV per magnetic atom of each other, so in this method the crystal would order only below about 10 K, if at all, unless other pairs of spins couple more strongly.", "The crystal's relaxation began in space group Fm-3m with 10 atoms in the primitive cell, and didn't keep that symmetry.", "Through its 6 F, Na shares corners with 6 Ti. Through its 6 F, Ti shares corners with 6 Na. That count leaves out K.", "No other structure of this formula was found to lie lower.", "The magnetic order is undecided, since the lowest states are too close to rank with confidence.", "The gap depends on the order: in r²SCAN+U and on the same k-points, another state, with opposed spins and no net moment, has a gap that is 0.06 eV wider.", "Occupations of the d shells' natural orbitals, out of 1 for each spin, with U = 1.4 eV on Ti: Ti, majority 0.99, 0.19, 0.18, 0.10 × 2 and minority 0.18, 0.17, 0.09 × 2, 0.08.", "The electrons with a U may settle in several states, and this is the lowest that a search found in this cell. The orbitals with a U have less symmetry than the starting structure, and the atoms were free to follow.", "The band gap is indirect, from the zone-boundary point k = (0, 0, 1) to Γ. Both edges of the gap belong to the majority spin. The least direct gap within one spin lies at the zone-boundary point k = (0, 0, 1). Here k is in the reciprocal axes of the conventional cell."]}, "run_times": {"relaxation_and_ground_state": ["r²SCAN+U single point (10 atoms, 4×4×4 k-mesh, spin-polarised): 11 s on 4 vCPUs (Intel Xeon).", "r²SCAN+U search for the lowest filling of the orbitals, 3 runs (10 atoms, 16 k-points, spin-polarised, light settings): 5 to 55 s each on 4 vCPUs, summing to 88 s.", "r²SCAN+U single point, 15 runs: from 4 s (10 atoms, 48 k-points, light settings) to 12 s (20 atoms, 32 k-points, spin-polarised, light settings) on 4 vCPUs, summing to 2.1 min.", "r²SCAN+U relaxation, 3 runs (10 atoms, 4×4×4 k-mesh, spin-polarised): from 18 s (7 steps) to 22 s (6 steps) on 4 vCPUs, summing to 59 s.", "r²SCAN+U relaxation, 2 runs (spin-polarised, 2 steps): 9 s (10 atoms, 300 k-points) and 13 s (20 atoms, 150 k-points) on 16 vCPUs (AMD EPYC).", "r²SCAN+U single point with band energies, 2 runs (10 atoms, 300 k-points, spin-polarised): 6 s (bands at 23 k-points) and 11 s (bands at 92 k-points) on 16 vCPUs (AMD EPYC).", "r²SCAN+U single point with band energies (10 atoms, 300 k-points, bands at 8 k-points, spin-polarised): 16 s on 4 vCPUs (AMD EPYC).", "Together these used 30 vCPU-minutes."]}}